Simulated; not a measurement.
{"formula": "Ti5O9", "space_group": "P1", "property": "a calculation that gave no result", "of": {"calculation": "magnetocrystalline anisotropy", "settings": {"functional": "r2SCAN", "self-consistent": false}}, "method": {"name": "magnetocrystalline anisotropy, for the crystal as relaxed in r²SCAN+U (U = 1.4 eV on Ti)", "program": "dft"}, "notes": ["The remaining notes are on the crystal's structure and ground state.", "A real form can lie above another if it is made at high pressure or temperature. DFT can also misrank two forms, as r²SCAN puts rutile above anatase, and hcp Co above bcc.", "r²SCAN+U can choose the wrong magnetic order, or give one to a crystal that really has none.", "A U can give moments to a compound with one d electron that really has none, as it does the metal SrVO₃, and VO₂, whose ions really pair."], "caution": "The crystal's structure or ground state is in some doubt; see the notes after the results.", "structure": {"cell": {"a": 5.627, "b": 7.11, "c": 8.55, "alpha": 69.9, "beta": 74.65, "gamma": 71.39}, "sites": [["Ti", "1a", 0, 0, 0], ["Ti", "1a", 0.0164, 0.4991, 0.0012], ["Ti", "1a", 0.0895, 0.4674, 0.626], ["Ti", "1a", 0.0865, 0.9707, 0.6312], ["Ti", "1a", 0.3768, 0.1688, 0.2169], ["Ti", "1a", 0.3859, 0.6708, 0.2201], ["Ti", "1a", 0.4479, 0.1468, 0.8485], ["Ti", "1a", 0.4659, 0.6421, 0.8515], ["Ti", "1a", 0.731, 0.3192, 0.4185], ["Ti", "1a", 0.7306, 0.8216, 0.4279], ["O", "1a", 0.014, 0.31, 0.2325], ["O", "1a", 0.111, 0.6671, 0.4088], ["O", "1a", 0.1454, 0.6933, 0.0625], ["O", "1a", 0.1468, 0.6736, 0.7442], ["O", "1a", 0.3174, 0.9668, 0.1046], ["O", "1a", 0.3182, 0.9485, 0.79], ["O", "1a", 0.3537, 0.9715, 0.4517], ["O", "1a", 0.421, 0.3573, 0.9633], ["O", "1a", 0.4428, 0.3362, 0.6179], ["O", "1a", 0.482, 0.3661, 0.2887], ["O", "1a", 0.6436, 0.6262, 0.3433], ["O", "1a", 0.6473, 0.6306, 0.0061], ["O", "1a", 0.7201, 0.6275, 0.6697], ["O", "1a", 0.7516, 0.0158, 0.1843], ["O", "1a", 0.816, 0.0149, 0.8467], ["O", "1a", 0.8204, 0.0201, 0.509], ["O", "1a", 0.9863, 0.2836, 0.5643], ["O", "1a", 1.0444, 0.2927, 0.8801]], "relaxed_in": "r²SCAN+U (U = 1.4 eV on Ti)", "starting_structure": "a measured one from the Crystallography Open Database"}, "ground_state": {"method": "r²SCAN+U", "program": "dft", "energy_above_hull_meV_per_atom": 9, "magnetic_order": "ferromagnetic", "kind_of_order_is_decided_in_this_method": false}, "notes_on_the_results": {"notes": ["The anisotropy is not settled, since r²SCAN loses the gap that the crystal has in its ground state. The finest k-mesh has 140 points, with a smearing of 0.1 eV.", "The remaining notes are on the crystal's structure and ground state.", "Started from a learned potential's guess instead, DFT relaxes the crystal into another form, with space group P1 and 10.71 Å³ per atom, which is 9 meV per atom lower.", "The crystal lies 9 meV per atom above another structure of this formula, in space group P-1.", "The magnetic order is undecided, since the lowest states are too close to rank with confidence.", "The magnetic order is in doubt, since the runs that ranked the orders may have filled the orbitals differently."]}, "run_times": {"this_calculation": ["r²SCAN single point with force-theorem magnetic anisotropy, stopped by an error (28 atoms, 60 k-points, spin-polarised): 3.7 min on 16 vCPUs (AMD EPYC).", "r²SCAN single point, 2 runs (28 atoms, spin-polarised): 43 s (60 k-points) and 2.8 min (140 k-points) on 16 vCPUs.", "pymatgen, Ewald sums of magnetic dipoles: 1 s on 4 vCPUs (AMD EPYC).", "Together these used 1.9 vCPU-hours."]}}